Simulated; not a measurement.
{"formula": "P3N3Br3F3", "space_group": "Cmc2_1", "property": "band gap", "method": {"name": "HSE06, without phonons or spin–orbit coupling, but for the values that name the coupling", "program": "dft", "known_error": "In our tests on crystals of molecules or rare-gas atoms, HSE06's gap was 2 to 4.6 eV narrower than our G₀W₀'s and 3.8 narrower than one measured band gap, though 0.3 above one edge of absorption."}, "notes": ["Coordinates of k are in the reciprocal axes of the conventional cell."], "values": {"band_gap_eV": 5.94, "gap_type": "indirect", "valence_top_at": "zone-boundary point k = (1, 0, 0)", "conduction_bottom_at": "Γ", "least_direct_gap_eV": 5.99, "least_direct_gap_at": "Γ", "band_gap_with_spin_orbit_eV": 5.9}, "structure": {"cell": {"a": 12.304, "b": 9.885, "c": 7.771}, "sites": [["P", "4a", 0, 0.1591, 0], ["P", "8b", 0.112, 0.2985, 0.2485], ["N", "4a", 0, 0.346, 0.3283], ["N", "8b", 0.1098, 0.191, 0.0973], ["Br", "4a", 0, 0.2457, 0.7442], ["Br", "8b", 0.2127, 0.4693, 0.1812], ["F", "4a", 0, 0.0065, 0.9555], ["F", "8b", 0.1803, 0.2364, 0.3957]], "relaxed_in": "r²SCAN+rVV10", "starting_structure": "a measured one from the Crystallography Open Database"}, "ground_state": {"method": "r²SCAN+rVV10", "program": "dft", "energy_above_hull_meV_per_atom": 29, "band_gap_eV": 4.99, "magnetic_order": "none"}, "notes_on_the_results": {"notes": ["The gap with spin–orbit coupling is HSE06's, less the 0.04 eV that the coupling takes from the gap in r²SCAN on this structure.", "The remaining notes are on the crystal's structure and ground state.", "Its volume ends 7% smaller than in the measured structure from which it began. The calculation leaves out thermal and zero-point expansion."]}, "run_times": {"this_property": ["HSE06 single point with band energies (24 atoms, 3×3×3 k-mesh, bands at 7 k-points): 45 s on 16 vCPUs (AMD EPYC).", "r²SCAN single point (24 atoms, 3×3×3 k-mesh): 16 s on 4 vCPUs (AMD EPYC).", "r²SCAN single point (24 atoms, 105 k-points): 15 s on 16 vCPUs (AMD EPYC).", "r²SCAN single point with band energies (24 atoms, 3×3×3 k-mesh, bands at 57 k-points): 18 s on 16 vCPUs (AMD EPYC).", "r²SCAN single point with band energies (24 atoms, 3×3×3 k-mesh, bands at 8 k-points): 19 s on 4 vCPUs (AMD EPYC).", "r²SCAN+SOC single point with band energies (24 atoms, 3×3×3 k-mesh, with a search for the band edges over many further k-points): 90 s on 16 vCPUs (AMD EPYC).", "Together these used 47 vCPU-minutes.", "Of these, the runs added for a study of the band edges with spin–orbit coupling (methods run: r²SCAN, r²SCAN+SOC) used 35 vCPU-minutes.", "A calculation may also rest on runs that weren't added for it."]}}